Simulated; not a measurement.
{"material": "amorphous Si₅₅B₃₇Al₈ oxide", "family": "silicate glasses and oxynitrides", "design": {"base": "Si", "second": "Al", "second_percent": 8, "third": "B", "third_percent": 37, "fourth": null, "fourth_percent": 0, "nitrogen": 0}, "nominal_atomic_percent": {"Al": 2.88, "B": 13.33, "O": 63.96, "Si": 19.82}, "method": "One cell of this glass, which learned potentials quenched from the melt and DFT then relaxed. One cell's values scatter about the glass's. Springs kept the hot anions from pairing. So fast a quench leaves more disorder than a real glass has, and the composition may really crystallise or unmix. VASP then calculated the cells in r²SCAN+rVV10 at one k-point, without spin. A cell counts as relaxed if no force is over 0.15 eV/Å. A learned potential proposes how the ions follow a strain or a field, and directions in which it slides are pinned. That can leave one cell's modulus a fifth too high. The moduli are Voigt's averages, an upper bound. Neighbours are counted within 1.32 times the cation's usual distance to its three nearest anions, and their means are over the cations. The mean bond length averages each kind of bond's median. The formation energy is from the elements' crystals and molecules, whose runs had their own cutoff and k-meshes, with no correction. The electrons' responses are plain r²SCAN's. The spectrum is of independent electrons on a finer mesh, with the empty bands raised by HSE06's shift. Tauc's line is fitted where α is 30,000 to 200,000 per cm, and no gap is given where it ends well below the cells' lowest transitions. The index is at 633 nm, from ε∞ in a finite field, with that spectrum's dispersion.", "check_against_measurements": {"summary": "Against measurements on dense films and bulk glasses of oxides and oxynitrides, this method's mean error, and its root-mean-square error in a change, were: density 1% low and 5% (45 cases); Young's modulus 18% low and 21% (29 cases); index 1% high and 3% (34 cases); dielectric constant κ 3% low and 37% (76 cases); Tauc gap 13% low and 23% (31 cases, and 1 with no value). Over amorphous materials of all sorts, they were 1% high and 2% for 50 bond lengths, and 1% high and 13% for 53 coordination numbers. No formation energy or thermal conductivity was compared.", "properties": {"density": {"bar": "met", "least_change_taken_as_resolved": "12%"}, "Young's modulus": {"bar": "missed, with an error in a change of 21% (23% among films), against a bar of 11% and 64% for predicting no change", "least_change_taken_as_resolved": "26%"}, "refractive index": {"bar": "missed, with an error in a change of 4.1% among films, against a bar of 3.5% and 19% for predicting no change", "least_change_taken_as_resolved": "7%"}, "dielectric constant κ": {"bar": "missed, with an error in a change of 37% (45% among films), against a bar of 15% and 90% for predicting no change", "least_change_taken_as_resolved": "45%"}, "Tauc gap": {"bar": "missed, with an error in a change of 23%, against a bar of 9% and 39% for predicting no change", "least_change_taken_as_resolved": "26%"}, "mean bond length": {"bar": "missed, with an error in a change of 2.7% among films, against a bar of 2% and 22% for predicting no change", "least_change_taken_as_resolved": "4%"}, "mean coordination number": {"bar": "missed, with an error in a change of 13% (15% among films), against a bar of 10% and 69% for predicting no change", "least_change_taken_as_resolved": "17%"}}}, "atoms_in_the_cell": {"Al": 3, "B": 13, "O": 64, "Si": 20}, "density_g_per_cm3": 2.197, "youngs_modulus_gpa": 49.048, "mean_coordination": 3.639, "mean_bond_length_angstrom": 1.554, "formation_energy_ev_per_atom": -2.833, "static_dielectric_constant": 4.06, "refractive_index": 1.487, "tauc_gap_ev": 7.806, "bulk_modulus_gpa": 25.258, "shear_modulus_gpa": 20.848, "electronic_dielectric_constant": 2.189, "hse06_gap_between_levels_at_gamma_ev": 6.807, "failures": [], "structure_from_the_learned_potential": {"cubic_cell_side_angstrom": 11.118, "positions_angstrom": {"Al": [[4.166, 10.009, 1.176], [5.475, 8.484, 5.712], [6.813, 8.482, 0.501]], "B": [[4.021, 7.238, 7.637], [4.81, 5.297, 10.889], [1.891, 6.163, 2.756], [9.645, 5.047, 10.417], [5.622, 7.914, 9.707], [2.313, 8.625, 2.732], [6.821, 2.244, 0.007], [8.043, 4.957, 6.901], [8.8, 9.127, 4.331], [2.095, 10.311, 4.553], [6.315, 6.514, 3.88], [10.333, 6.065, 6.365], [0.873, 1.251, 2.142]], "O": [[4.073, 7.783, 6.43], [2.502, 0.5, 4.656], [1.593, 7.464, 2.949], [2.358, 0.505, 9.804], [10.938, 1.024, 2.981], [0.846, 0.834, 0.835], [9.955, 4.298, 9.334], [10.223, 2.877, 4.844], [5.577, 7.425, 10.963], [4.699, 0.061, 8.613], [5.581, 5.193, 3.764], [1.879, 9.559, 5.676], [7.37, 4.611, 8.031], [4.004, 9.713, 10.598], [6.743, 8.852, 9.65], [4.943, 7.595, 8.623], [0.569, 2.375, 9.864], [3.907, 0.555, 1.627], [1.636, 2.915, 5.54], [7.347, 11.117, 8.523], [6.456, 9.235, 6.915], [10.576, 5.201, 0.276], [5.246, 9.45, 4.264], [3.353, 8.673, 1.908], [6.823, 2.408, 1.369], [10.979, 3.082, 7.396], [5.964, 9.604, 1.644], [3.175, 5.683, 2.928], [6.13, 0.557, 3.153], [5.907, 2.238, 8.006], [3.515, 5.387, 10.438], [6.321, 7.066, 5.057], [2.812, 2.534, 0.275], [8.358, 5.536, 10.44], [6.134, 1.224, 10.522], [2.597, 9.632, 8.251], [6.965, 6.866, 2.759], [3.821, 1.821, 6.476], [1.877, 9.794, 3.325], [8.805, 8.849, 8.002], [5.1, 4.003, 6.139], [8.514, 1.667, 3.238], [4.178, 3.181, 2.516], [7.814, 9.819, 3.689], [1.899, 2.008, 2.614], [1.533, 0.664, 7.042], [9.322, 9.536, 5.522], [7.519, 3.098, 10.315], [3.72, 3.701, 8.36], [10.203, 3.436, 2.242], [7.575, 4.641, 5.63], [1.394, 4.689, 8.959], [8.381, 8.112, 1.111], [9.257, 7.995, 3.727], [9.195, 5.644, 6.996], [6.436, 2.878, 4.05], [5.769, 4.996, 9.957], [0.089, 5.166, 5.79], [0.032, 9.688, 7.509], [9.356, 5.876, 2.431], [10.602, 7.392, 6.436], [0.908, 5.266, 2.458], [3.118, 6.253, 7.92], [5.098, 5.171, 1.117]], "Si": [[6.043, 0.892, 8.909], [6.195, 4.115, 4.995], [4.633, 2.942, 7.283], [3.422, 10.507, 9.351], [3.29, 2.019, 1.769], [9.986, 2.273, 3.357], [4.409, 4.776, 2.495], [8.548, 7.258, 2.462], [6.288, 10.088, 3.251], [2.351, 1.501, 5.913], [0.218, 3.591, 8.885], [6.969, 1.881, 2.9], [7.284, 4.565, 9.658], [1.653, 1.578, 10.737], [9.959, 8.83, 6.852], [10.557, 4.968, 1.877], [0.17, 3.529, 5.874], [1.526, 10.152, 7.147], [2.97, 5.025, 8.94], [7.342, 9.52, 8.183]]}}, "structure_relaxed_by_dft": {"cubic_cell_side_angstrom": 11.095, "positions_angstrom": {"Al": [[4.168, 9.976, 1.165], [5.458, 8.468, 5.699], [6.814, 8.473, 0.482]], "B": [[3.999, 7.224, 7.616], [4.796, 5.287, 10.872], [1.878, 6.148, 2.759], [9.621, 5.042, 10.4], [5.588, 7.898, 9.696], [2.3, 8.606, 2.712], [6.807, 2.25, 0.02], [8.036, 4.956, 6.883], [8.789, 9.112, 4.319], [2.091, 10.299, 4.523], [6.301, 6.504, 3.878], [10.337, 6.062, 6.345], [0.863, 1.216, 2.144]], "O": [[4.053, 7.774, 6.409], [2.523, 0.505, 4.636], [1.571, 7.453, 2.938], [2.355, 0.49, 9.775], [10.899, 0.994, 2.982], [0.838, 0.806, 0.831], [9.913, 4.272, 9.322], [10.222, 2.878, 4.822], [5.563, 7.408, 10.955], [4.7, 0.065, 8.59], [5.555, 5.187, 3.766], [1.853, 9.548, 5.644], [7.36, 4.623, 8.015], [4.01, 9.676, 10.563], [6.728, 8.839, 9.636], [4.913, 7.592, 8.609], [0.553, 2.347, 9.835], [3.9, 0.543, 1.611], [1.662, 2.923, 5.528], [7.346, 0.007, 8.5], [6.438, 9.213, 6.904], [10.562, 5.192, 0.276], [5.225, 9.418, 4.246], [3.35, 8.641, 1.895], [6.802, 2.422, 1.381], [10.957, 3.081, 7.37], [5.961, 9.583, 1.633], [3.17, 5.684, 2.921], [6.106, 0.557, 3.149], [5.908, 2.252, 8.003], [3.496, 5.37, 10.431], [6.313, 7.056, 5.055], [2.787, 2.524, 0.276], [8.338, 5.549, 10.422], [6.129, 1.221, 10.508], [2.609, 9.602, 8.214], [6.954, 6.842, 2.756], [3.844, 1.814, 6.459], [1.875, 9.792, 3.289], [8.788, 8.821, 7.983], [5.082, 4.021, 6.148], [8.482, 1.673, 3.251], [4.158, 3.17, 2.516], [7.795, 9.804, 3.686], [1.886, 1.983, 2.613], [1.549, 0.67, 7.021], [9.314, 9.527, 5.508], [7.496, 3.11, 10.302], [3.694, 3.676, 8.363], [10.186, 3.401, 2.216], [7.558, 4.636, 5.614], [1.372, 4.675, 8.954], [8.371, 8.087, 1.1], [9.233, 7.972, 3.716], [9.193, 5.634, 6.96], [6.39, 2.873, 4.056], [5.752, 5.008, 9.931], [0.118, 5.165, 5.77], [0.033, 9.687, 7.508], [9.331, 5.838, 2.431], [10.599, 7.391, 6.423], [0.904, 5.238, 2.469], [3.107, 6.229, 7.906], [5.094, 5.152, 1.121]], "Si": [[6.043, 0.898, 8.894], [6.171, 4.118, 4.995], [4.627, 2.945, 7.282], [3.425, 10.476, 9.32], [3.277, 2.004, 1.767], [9.963, 2.258, 3.349], [4.394, 4.765, 2.495], [8.536, 7.228, 2.448], [6.272, 10.066, 3.242], [2.374, 1.504, 5.894], [0.2, 3.573, 8.868], [6.94, 1.886, 2.906], [7.266, 4.573, 9.638], [1.638, 1.555, 10.709], [9.949, 8.822, 6.839], [10.538, 4.938, 1.872], [0.19, 3.53, 5.853], [1.528, 10.133, 7.124], [2.947, 5.008, 8.933], [7.33, 9.501, 8.169]]}}, "run_times": ["melt and quench on the learned potential PET-MAD-S 1.6 (with VASP's single points, to correct its pressure), 6 runs (97 to 100 atoms): 3,500 to 4,673 s each on 4 vCPUs (Intel Xeon).", "r²SCAN+rVV10 relaxation in VASP, 6 runs (97 to 100 atoms): 203 to 853 s each on 16 vCPUs (AMD EPYC, Intel Xeon).", "r²SCAN response to a field in VASP, 4 runs (97 to 100 atoms): 749 to 1,749 s each on 16 vCPUs (AMD EPYC, Intel Xeon).", "r²SCAN response to a field in VASP (again, by damped steps, as the Born charges had missed their sum rule), 4 runs (97 to 100 atoms): 841 to 2,230 s each on 16 vCPUs (AMD EPYC, Intel Xeon).", "r²SCAN+rVV10 force constants in VASP, 4 runs (97 to 100 atoms): 461 to 845 s each on 16 vCPUs (AMD EPYC, Intel Xeon).", "r²SCAN+rVV10 elastic constants in VASP, 6 runs (97 to 100 atoms): 811 to 1,309 s each on 16 vCPUs (AMD EPYC).", "HSE06 levels in VASP, 4 runs (97 to 100 atoms): 123 to 192 s each on 16 vCPUs (AMD EPYC, Intel Xeon).", "r²SCAN optical spectrum in VASP, 4 runs (97 to 100 atoms): 321 to 651 s each on 16 vCPUs (AMD EPYC, Intel Xeon)."]}